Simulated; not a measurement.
{"formula": "Mn3Nb6O11", "space_group": "P-3m1", "property": "band gap", "method": {"name": "HSE06, without phonons or spin–orbit coupling", "program": "dft", "known_error": "In our tests on 44 magnetic insulators of 3d metals, HSE06 missed the measured gap, mostly an edge of absorption, by 0.7 eV on average, and was usually too wide."}, "notes": ["Whether the gap is direct is judged in the zone of the magnetic cell, which is twice as large as the crystal's primitive cell and folds its bands.", "HSE06 can hold up moments and open a false gap in a compound that is really a metal, as many with one d electron or a mixed valence are.", "The remaining notes are on the crystal's structure and ground state.", "r²SCAN+U can choose the wrong magnetic order, or give one to a crystal that really has none."], "caution": "The crystal's structure or ground state is in some doubt; see the notes after the results.", "values": {"band_gap_eV": 1.31, "gap_type": "indirect", "least_direct_gap_eV": 1.68, "sizes_of_the_largest_moments_within_atomic_spheres_μB": {"Mn": 4.22}}, "structure": {"cell": {"a": 6.086, "c": 7.646}, "sites": [["Mn", "1a", 0, 0, 0], ["Mn", "2d", "1/3", "2/3", 0.0697], ["Nb", "6i", 0.1543, 0.8457, 0.6486], ["O", "2d", "1/3", "2/3", 0.8029], ["O", "3f", 0.5, 0, 0.5], ["O", "6i", 0.1566, 0.8434, 0.1841]], "relaxed_in": "r²SCAN+U (U = 1.7 eV on Mn)", "starting_structure": "a calculated one from the Materials Project"}, "ground_state": {"method": "r²SCAN+U", "program": "dft", "energy_above_hull_meV_per_atom": 0, "band_gap_eV": 0.59, "magnetic_order": "antiferromagnetic", "kind_of_order_is_decided_in_this_method": false}, "notes_on_the_results": {"notes": ["The remaining notes are on the crystal's structure and ground state.", "The lowest calculated mixture of competing phases rests on the fitted energy of Mn, with which that metal's compounds are usually off by 0.1 eV for each of its atoms, and seldom by over 0.3. Alloys and other metal-rich compounds of Mn are left out in r²SCAN+U, and one of them might lower the mixture.", "The magnetic order is undecided, since the lowest states are too close to rank with confidence.", "The gap depends on the order: in r²SCAN+U and on the same k-points, another state, with a net moment of 5.0 μB per formula unit, has a gap that is 0.11 eV narrower."]}, "run_times": {"this_property": ["HSE06 single point with band energies (40 atoms, 36 k-points, bands at 1 k-point, spin-polarised): 84 s on 32 vCPUs (AMD EPYC)."]}}